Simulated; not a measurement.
{"property": "binding of a point defect to a dislocation", "host": "Si", "host_structure": "diamond-cubic", "dislocation": "Frank partial of interstitial type", "burgers_vector": "1/3⟨111⟩, 3.14 Å long", "line": "⟨110⟩", "fault_plane": "{111}", "form": "5/7 ring, with every atom fourfold (rings as seen along the line)", "defect": "Mo in place of Si", "series": ["Substitutes for Si, and its vacancy, at the Frank partial of interstitial type in Si, by defect", "Mo in place of Si at the dislocations of Si, by dislocation", "Substitutional Mo at the Frank partial of interstitial type in diamond-cubic elements, by host"], "definition": "The defect's energy in the perfect crystal less that at its best place found at the core, each over the same cell without it, so that a positive value means attraction. The defect is defined by the atoms added and removed, and may take any shape. The main value has the Fermi level at the middle of each method's own gap, and on each side the charge that HSE06 makes stable there, among those found. The cores' own bands keep their filling.", "cell": "A periodic cell of 624 atoms, 15.4 Å long along the line, has two straight dislocations of opposite sign, joined by a ribbon of extrinsic stacking fault. Each lies 19 Å from the nearest other, and the cell was strained to cancel its mean stress, except along the line. One dislocation takes the defect.", "method": "Plane-wave PAW DFT in our DFT code, at 0 K, with no vibrations or spin–orbit coupling. Every run has a cutoff of 330 eV (the middle of its fade, and below the program's default for many elements) and Gaussian smearing of 0.01 eV. r²SCAN relaxed the structures, at its own lattice. The values in HSE06 and a dielectric-dependent r²SCAN hybrid (8.5% exact exchange, which is 1/ε∞ in r²SCAN) are single points on those. Each supercell's energy follows our DFT code's search for lower electronic states, magnetic ones included. The reference is a perfect supercell of 576 atoms with the same length along the line. Forces are under 0.02 eV/Å, at the k-point (¼, ¼, ¼). Charged cells have Kumagai and Oba's correction, with r²SCAN's static permittivity (a mean of 11.7), and the two cells are aligned by the potential at the atoms farthest from the cores. A charge counts only where our own test finds its carriers bound to the defect, and not spread through the cell or along a core. A carrier that only a hybrid's own relaxation would trap is missed.", "search": "At the core the learned potential PET-MAD made 66 relaxations, from unlike sites and from random leaps. At each charge of the main search another learned potential relaxed 46 starts. DFT relaxed 19 structures: the lowest of those and some sites picked for their strain or bonding, and at other charges its own lowest and some with a bond opened. The perfect crystal was searched likewise, with 11 in DFT. At the charge 0 at the core, HSE06 was also run on a structure of higher spin (6 Si at 2.41–2.75 Å, 1.7 Å from the core's middle), which in r²SCAN has 2 μB and lies 0.02 eV above the best. Each hybrid that ran at that charge takes the lower of the two, which in the dielectric-dependent r²SCAN hybrid is that structure.", "known_errors": "This kind of calculation missed its small check against measurements. In Si, r²SCAN binds neutral O 44% and neutral B 90% more strongly than measured, and neutral Au 53% more weakly, though measurements average over sites. A weaker check of sites, mostly against images of nitride alloys, passed with 9 of 10: in eight cases in GaN, AlN and diamond (four from one experiment) r²SCAN puts the solute on the observed side of the core, as its size alone would, and in GaN it picks the dislocation that gathers more Al, but not the one that gathers more Mg. Binding energies in other hosts, and the charge levels, are unchecked. In 15 repeats, a cell with 1.8 times the atoms changed r²SCAN's binding by 0.025 eV (3%) on average, and by up to 0.08 eV (20%) for a charged dopant in GaAs. In 5, a longer line changed it by 0.016 eV (1%) on average. In 29 random cases, two searches from different seeds, one twice as wide and neither with exchanges of atoms, gave main values within 0.05 eV in 25. For a vacancy and an interstitial in SiC they differed by 0.6 and 0.7 eV (19 and 66%). In 6 cases the energy at some charge differed by over 0.1 eV, so the other charges and the levels are less sure. On 67 bindings in 14 semiconductors, r²SCAN in VASP differed by 0.024 eV (2%) on average, and at most by 0.18 eV (43%), for Cu in InP. That leaves out five in which VASP ended in another spin state, and those in which it gave no value. In 58 tests of r²SCAN, PBEsol and RPBE on small cells, these settings gave forces within 0.5% of those at 600 eV with the default cores.", "doubts": ["Some of these results are doubtful; see the notes after them."], "charge": {"at_the_core": 0, "in_the_perfect_crystal": 0}, "binding_energy_eV": {"r²SCAN": 1.47, "HSE06": 1.59, "dielectric-dependent r²SCAN hybrid": 1.44}, "agreement": "All find attraction. They span 0.15 eV, or 10% of their mean size.", "by_charge": {"+2": {"r²SCAN at the core": "leaves holes in a band", "r²SCAN in the perfect crystal": "9 Si at 2.39–2.85 Å, 0.0 μB, and metastable, as freeing carriers to a band gains 1.03 eV"}, "+1": {"r²SCAN at the core": "8 Si at 2.42–2.99 Å, 1.0 μB", "r²SCAN in the perfect crystal": "9 Si at 2.39–2.87 Å, 1.0 μB, and metastable, as freeing carriers to a band gains 0.83 eV"}, "0": {"r²SCAN at the core": "6 Si at 2.37–2.88 Å, 0.0 μB", "r²SCAN in the perfect crystal": "4 Si at 2.45 Å, 2.0 μB", "binding_eV": {"r²SCAN": 1.47, "HSE06": 1.59}}, "−1": {"r²SCAN at the core": "5 Si at 2.33–2.57 Å, 1.0 μB, but not stable while the clean core is neutral, so the core itself may hold these carriers", "r²SCAN in the perfect crystal": "4 Si at 2.41–2.42 Å, 1.0 μB"}, "−2": {"r²SCAN at the core": "6 Si at 2.38–2.65 Å, 0.0 μB, but not stable while the clean core is neutral, so the core itself may hold these carriers", "r²SCAN in the perfect crystal": "4 Si at 2.38–2.39 Å, 0.0 μB, and metastable, as freeing carriers to a band gains 0.28 eV"}}, "charge_levels": {"about": "Transitions between the charges that count, in eV above the perfect crystal's valence edge, so with no shallow, hydrogen-like ones. HSE06 has only the charges that r²SCAN makes stable, or nearly so, in or near its gap, at the core or in the crystal. The core's are given only within the window in which the clean core stays neutral, as judged by the clean array's bands and by opening a bond to trap two carriers.", "r²SCAN": {"crystal's_gap": 0.77, "in_the_perfect_crystal": "none found", "window": [0.16, 0.42], "at_the_core": "none found", "binding_eV_with_the_Fermi_level_at_the_window's_ends": [1.5, 1.47]}, "HSE06": {"crystal's_gap": 1.15, "in_the_perfect_crystal": {"0/−1": 1.12}, "window": [0.19, 0.8], "at_the_core": {"+1/0": 0.34}, "binding_eV_with_the_Fermi_level_at_the_window's_ends": [1.75, 1.59]}}, "by_place": {"about": "r²SCAN's binding at each unlike place that it relaxed, with the charge 0 there and in the perfect crystal.", "columns": ["x from the core's middle (Å)", "y", "the clean site's volume (% over the crystal's)", "nearest atoms", "binding (eV)"], "rows": [[-0.4, 1.1, -3.9, "6 Si at 2.37–2.88 Å, with 0 μB, for 2 in the crystal", 1.47], [-1.4, -1.0, 5.0, "6 Si at 2.41–2.75 Å", 1.45], [-2.6, -0.1, 4.7, "5 Si at 2.35–2.57 Å, with 0 μB, for 2 in the crystal", 1.39], [2.7, 1.8, -11.9, "8 Si at 2.38–2.88 Å, with 0 μB, for 2 in the crystal", 1.04], [-0.6, -0.3, -2.9, "6 Si at 2.37–2.65 Å, with 0 μB, for 2 in the crystal", 1.03], [-2.8, 2.3, 10.2, "4 Si at 2.46–2.60 Å", 0.49], [8.1, 10.1, 0.0, "4 Si at 2.44–2.46 Å", 0.01, "between the dislocations"]]}, "structures_in_r²SCAN": {"about": "Of the main states. Atoms are given in Å from the guest, with z along the line, and at the core y normal to {111}. The crystal's nearest neighbours are 2.36 Å apart. A Löwdin charge depends on its basis, and suits only a comparison of the two places.", "clean_core": {"period_ang": 3.85, "in_7.70_ang_of_line": {"rings_of_3_4_5_or_7_atoms": {"5": 4, "7": 6}, "atoms_without_their_four_usual_neighbours": {}}, "shortest_and_longest_bonds_ang": {"Si–Si": [2.26, 2.54]}, "least_and_greatest_bond_angle_deg": [86, 133]}, "at_the_core": {"ang_from_the_core's_middle": 1.1, "side": "level with its middle", "clean_site's_Voronoi_volume_percent_over_the_crystal's": -3.9, "clean_site's_neighbours": {"Si": 4}, "electron's_potential_energy_at_the_clean_site_over_the_far_atoms'_eV": 0.23, "nearest_atoms": "6 Si at 2.37–2.88 Å", "ang_off_its_site": 1.08, "host_atoms_that_moved_over_0.3_bonds": 1, "Lowdin_charge_e": 0.14, "moment_added_to_the_cell_muB": 0.0, "atoms": ["Mo 0.00 0.00 0.00", "Si 0.69 -1.19 1.93", "Si 1.11 2.10 0.51", "Si 0.46 -1.45 -1.94", "Si 2.61 -0.23 0.17", "Si -1.34 -2.13 0.85", "Si -0.21 2.47 -1.47", "Si -2.46 -1.24 -1.12", "Si -2.36 1.30 -1.29", "Si -0.31 2.61 2.36", "Si -2.38 1.28 2.53", "Si -2.44 -1.24 2.77", "Si 0.99 -0.22 -3.84", "Si -1.48 -2.30 -2.99", "Si 3.22 -2.49 0.25", "Si 2.14 -3.11 -1.71", "Si 1.12 -0.11 4.01", "Si -3.57 2.07 0.61", "Si 0.90 2.09 -3.50"]}, "in_the_perfect_crystal": {"nearest_atoms": "4 Si at 2.45 Å", "ang_off_its_site": 0.0, "host_atoms_that_moved_over_0.3_bonds": 0, "Lowdin_charge_e": 0.42, "moment_added_to_the_cell_muB": 2.0, "guest's_Hirshfeld_moment_muB": 1.62, "relaxation_volume_from_the_cell's_pressure_ang3": 5.9, "atoms": ["Mo 0.00 0.00 0.00", "Si 1.16 -0.82 -2.00", "Si 1.16 -0.82 2.00", "Si 0.00 2.45 0.00", "Si -2.31 -0.82 0.00", "Si -0.01 0.00 3.87", "Si -0.01 0.00 -3.87", "Si -1.12 3.16 1.94", "Si 2.24 3.16 0.00", "Si -3.35 0.00 1.94", "Si -1.12 3.16 -1.94", "Si -3.35 0.00 -1.94", "Si 3.36 0.00 1.93", "Si -2.23 -3.17 0.00", "Si 1.12 -3.17 1.93", "Si 3.36 0.00 -1.93", "Si 1.12 -3.17 -1.93"]}}, "notes_on_the_results": {"doubts": ["The main value in the dielectric-dependent r²SCAN hybrid is for another structure at the core, which was relaxed with 2 μB, while r²SCAN's has 0."]}, "run_times": ["r²SCAN relaxation of the host alone in the dipole's cell, with a search for lower electronic states, in our DFT code (624 atoms): 403 s on 32 vCPUs (AMD EPYC).", "a search of a defect's sites and shapes, with the learned potential PET-MAD, 2 runs (576 to 624 atoms): 286 to 309 s each on 16 vCPUs (AMD EPYC).", "r²SCAN relaxation of the defect in the dipole's cell, with a search for lower electronic states, in our DFT code, 19 runs (624 atoms): 57 to 153 s each on one H100.", "relaxations with a learned potential, and not DFT, 10 runs (576 to 624 atoms): 3 to 14 s each on one shared H100.", "r²SCAN relaxation of the host after the guest has left, in the dipole's cell, with a search for lower electronic states, in our DFT code, 5 runs (624 atoms): 29 to 34 s each on one H100.", "HSE06 single point of the defect in the dipole's cell, with a search for lower electronic states, in our DFT code, 5 runs (624 atoms): 85 to 222 s each on one H100.", "HSE06 single point of the host alone in the dipole's cell, with a search for lower electronic states, in our DFT code (624 atoms): 51 s on one H200.", "r²SCAN relaxation of carriers that the clean core traps, in the dipole's cell, with a search for lower electronic states, in our DFT code, 2 runs (624 atoms): 420 to 443 s each on 32 vCPUs (AMD EPYC).", "dielectric-dependent r²SCAN hybrid single point of the defect in the dipole's cell, with a search for lower electronic states, in our DFT code, 2 runs (624 atoms): 127 to 176 s each on one H100.", "dielectric-dependent r²SCAN hybrid single point of the host alone in the dipole's cell, with a search for lower electronic states, in our DFT code (624 atoms): 70 s on one H100.", "r²SCAN relaxation of the host alone in the perfect supercell, with a search for lower electronic states, in our DFT code (576 atoms): 321 s on 32 vCPUs (AMD EPYC).", "r²SCAN relaxation of the defect in the perfect supercell, with a search for lower electronic states, in our DFT code, 11 runs (576 atoms): 45 to 140 s each on one H100.", "HSE06 single point of the defect in the perfect supercell, with a search for lower electronic states, in our DFT code, 3 runs (576 atoms): 148 to 466 s each on one H100.", "HSE06 single point of the host alone in the perfect supercell, with a search for lower electronic states, in our DFT code (576 atoms): 47 s on one H100.", "dielectric-dependent r²SCAN hybrid single point of the defect in the perfect supercell, with a search for lower electronic states, in our DFT code (576 atoms): 80 s on one H100.", "dielectric-dependent r²SCAN hybrid single point of the host alone in the perfect supercell, with a search for lower electronic states, in our DFT code (576 atoms): 56 s on one H200."]}